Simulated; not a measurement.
{"formula": "Ti2Ni4GaAl", "space_group": "P-3m1", "property": "plasma frequency and Fermi velocity", "method": {"name": "r²SCAN", "program": "The DFT code and BoltzTraP2 26.3.1", "known_error": "In our tests on 28 metals, its plasma frequencies missed the measured ones by 13% in the median and were mostly too high, most of all in the magnets Fe and FeSn, at 1.7 and 2.6 times the measured."}, "notes": ["BoltzTraP2 interpolated the bands from 1638 irreducible k-points. The sums over the Fermi surface are at 300 K, without spin–orbit coupling. The plasma frequency is Drude's, unscreened. All electrons are taken to have one mean free path λ, which isn't calculated. Correlations that make electrons heavier are left out."], "values": {"plasma_frequency_eV": 4.04, "rms_fermi_velocity_1e5_m_per_s": 3.46, "resistivity_times_mean_free_path_1e-16_ohm_m2": 11.1, "lowest_plasma_frequency_eV": 3.27, "highest_plasma_frequency_eV": 4.37, "resistivity_times_mean_free_path_along_best_axis_1e-16_ohm_m2": 9.7, "resistivity_times_mean_free_path_along_worst_axis_1e-16_ohm_m2": 15.4}, "structure": {"cell": {"a": 3.982, "c": 7.591}, "sites": [["Ti", "2d", "1/3", "2/3", 0.2498], ["Ni", "2d", "1/3", "2/3", 0.5858], ["Ni", "2d", "1/3", "2/3", 0.9125], ["Ga", "1a", 0, 0, 0], ["Al", "1b", 0, 0, 0.5]], "relaxed_in": "r²SCAN", "starting_structure": "a calculated one from the Open Quantum Materials Database"}, "ground_state": {"method": "r²SCAN", "program": "dft", "energy_above_hull_meV_per_atom": 53, "magnetic_order": "none"}, "notes_on_the_results": {"notes": ["The plasma frequency is 4.37 eV in the ab plane and 3.27 along c, with a root mean square of 4.04. On their own k-mesh, these sums have 0.68 states per eV and atom at the Fermi level.", "The resistivity times λ is 9.70 × 10⁻¹⁶ Ω m² in the ab plane and 15.4 along c, with a harmonic mean of 11.1."]}, "run_times": {"this_property": ["r²SCAN single point with band energies (8 atoms, 576 k-points, bands at 100 k-points): 17 s on 4 vCPUs (Intel Xeon).", "r²SCAN single point with band energies, 7 runs (8 atoms, 576 k-points): from 6 s (bands at 261 k-points) to 19 s (bands at 819 k-points) on 16 vCPUs, summing to 78 s.", "BoltzTraP2, band interpolation and Boltzmann transport, 4 runs (8 atoms, 5 bands): from 4 s (100 irreducible k-points) to 14 s (1,638 irreducible k-points) on 4 vCPUs (AMD EPYC), summing to 28 s.", "Together these used 24 vCPU-minutes."]}}